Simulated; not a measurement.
{"formula": "SbO(SO4)", "space_group": "P-1", "property": "infrared spectrum", "method": {"name": "r²SCAN, from the harmonic vibrations at Γ and the Born charges", "program": "dft", "known_error": "In our tests of r²SCAN on 200 measured infrared and Raman lines of 41 crystals, half of the frequencies were within 1.6% and nine in ten within 7%, soft ones worst, but no intensity was compared with a measurement."}, "notes": ["By symmetry, the optical modes are 18Ag, seen in Raman spectra alone; and 21Au, seen in infrared spectra alone.", "Only a few kinds of bond are examined in naming a mode's motion, so it may also stretch others.", "The lines are at their harmonic, transverse frequencies. Stability away from Γ wasn't calculated. Intensities are areas, averaged over directions and for a mole of the formula as it's written. A relative one has the largest as 100, and is null where symmetry forbids the line. Only the main shares of the kinetic energy are given.", "The values leave out spin–orbit coupling.", "The remaining notes are on the crystal's structure and ground state.", "The gap in r²SCAN is typically 20 to 30% too narrow, by our tests."], "structure": {"cell": {"a": 5.172, "b": 5.684, "c": 7.596, "alpha": 67.92, "beta": 70.12, "gamma": 87.89}, "sites": [["Sb", "1a", 0, 0, 0], ["Sb", "1b", 0, 0, 0.5], ["S", "2i", 0.4087, 0.6263, 0.2353], ["O", "2i", 0.0981, 0.9508, 0.758], ["O", "2i", 0.3073, 0.77, 0.0644], ["O", "2i", 0.2821, 0.3309, 0.8555], ["O", "2i", 0.3072, 0.7179, 0.4006], ["O", "2i", 0.3337, 0.3542, 0.3036]], "relaxed_in": "r²SCAN", "starting_structure": "a calculated one from the Alexandria database"}, "values": {"infrared_active_lines": 21, "strongest_line_cm-1": 1146, "its_intensity_km_per_mol": 1631, "total_intensity_km_per_mol": 7292, "highest_polar_longitudinal_frequency_cm-1": 1262, "lines": [{"frequency_cm-1": 47, "symmetry": "Au", "relative_intensity": 0, "raman_active": false, "kinetic_energy": "O 76%, Sb 22%", "motion": "turns SO₄ groups"}, {"frequency_cm-1": 78, "symmetry": "Au", "relative_intensity": 16, "raman_active": false, "kinetic_energy": "Sb 63%, O 31%"}, {"frequency_cm-1": 88, "symmetry": "Au", "relative_intensity": 1, "raman_active": false, "kinetic_energy": "Sb 66%, O 33%"}, {"frequency_cm-1": 91, "symmetry": "Ag", "relative_intensity": null, "raman_active": true, "kinetic_energy": "O 90%", "motion": "turns SO₄ groups"}, {"frequency_cm-1": 101, "symmetry": "Ag", "relative_intensity": null, "raman_active": true, "kinetic_energy": "O 80%, S 20%", "motion": "shifts SO₄ groups"}, {"frequency_cm-1": 119, "symmetry": "Au", "relative_intensity": 15, "raman_active": false, "kinetic_energy": "O 51%, Sb 40%"}, {"frequency_cm-1": 130, "symmetry": "Ag", "relative_intensity": null, "raman_active": true, "kinetic_energy": "O 95%", "motion": "turns SO₄ groups"}, {"frequency_cm-1": 134, "symmetry": "Au", "relative_intensity": 3, "raman_active": false, "kinetic_energy": "O 49%, Sb 48%"}, {"frequency_cm-1": 184, "symmetry": "Ag", "relative_intensity": null, "raman_active": true, "kinetic_energy": "O 86%"}, {"frequency_cm-1": 185, "symmetry": "Au", "relative_intensity": 11, "raman_active": false, "kinetic_energy": "O 68%, Sb 24%"}, {"frequency_cm-1": 201, "symmetry": "Au", "relative_intensity": 9, "raman_active": false, "kinetic_energy": "O 55%, Sb 43%"}, {"frequency_cm-1": 201, "symmetry": "Ag", "relative_intensity": null, "raman_active": true, "kinetic_energy": "O 78%, S 22%", "motion": "shifts SO₄ groups"}, {"frequency_cm-1": 219, "symmetry": "Au", "relative_intensity": 18, "raman_active": false, "kinetic_energy": "O 66%, Sb 31%"}, {"frequency_cm-1": 252, "symmetry": "Au", "relative_intensity": 2, "raman_active": false, "kinetic_energy": "O 87%"}, {"frequency_cm-1": 257, "symmetry": "Ag", "relative_intensity": null, "raman_active": true, "kinetic_energy": "O 91%"}, {"frequency_cm-1": 267, "symmetry": "Ag", "relative_intensity": null, "raman_active": true, "kinetic_energy": "O 92%"}, {"frequency_cm-1": 273, "symmetry": "Au", "relative_intensity": 13, "raman_active": false, "kinetic_energy": "O 54%, Sb 38%"}, {"frequency_cm-1": 290, "symmetry": "Ag", "relative_intensity": null, "raman_active": true, "kinetic_energy": "O 97%"}, {"frequency_cm-1": 312, "symmetry": "Au", "relative_intensity": 16, "raman_active": false, "kinetic_energy": "O 69%, Sb 29%"}, {"frequency_cm-1": 408, "symmetry": "Au", "relative_intensity": 0, "raman_active": false, "kinetic_energy": "O 97%", "motion": "bends SO₄ groups"}, {"frequency_cm-1": 409, "symmetry": "Ag", "relative_intensity": null, "raman_active": true, "kinetic_energy": "O 100%", "motion": "bends SO₄ groups"}, {"frequency_cm-1": 467, "symmetry": "Au", "relative_intensity": 4, "raman_active": false, "kinetic_energy": "O 97%", "motion": "bends SO₄ groups"}, {"frequency_cm-1": 469, "symmetry": "Ag", "relative_intensity": null, "raman_active": true, "kinetic_energy": "O 99%", "motion": "bends SO₄ groups"}, {"frequency_cm-1": 563, "symmetry": "Au", "relative_intensity": 0, "raman_active": false, "kinetic_energy": "O 73%, S 26%", "motion": "bends SO₄ groups"}, {"frequency_cm-1": 567, "symmetry": "Ag", "relative_intensity": null, "raman_active": true, "kinetic_energy": "O 72%, S 28%", "motion": "bends SO₄ groups"}, {"frequency_cm-1": 599, "symmetry": "Au", "relative_intensity": 5, "raman_active": false, "kinetic_energy": "O 74%, S 24%", "motion": "bends SO₄ groups"}, {"frequency_cm-1": 613, "symmetry": "Ag", "relative_intensity": null, "raman_active": true, "kinetic_energy": "O 78%, S 22%", "motion": "bends SO₄ groups"}, {"frequency_cm-1": 616, "symmetry": "Au", "relative_intensity": 0, "raman_active": false, "kinetic_energy": "O 74%, S 24%", "motion": "bends SO₄ groups"}, {"frequency_cm-1": 623, "symmetry": "Ag", "relative_intensity": null, "raman_active": true, "kinetic_energy": "O 74%, S 26%", "motion": "bends SO₄ groups"}, {"frequency_cm-1": 706, "symmetry": "Ag", "relative_intensity": null, "raman_active": true, "kinetic_energy": "O 99%", "motion": "stretches Sb–O"}, {"frequency_cm-1": 718, "symmetry": "Au", "relative_intensity": 58, "raman_active": false, "kinetic_energy": "O 81%, Sb 19%", "motion": "stretches Sb–O"}, {"frequency_cm-1": 969, "symmetry": "Ag", "relative_intensity": null, "raman_active": true, "kinetic_energy": "O 61%, S 39%", "motion": "stretches S–O antisymmetrically"}, {"frequency_cm-1": 981, "symmetry": "Au", "relative_intensity": 61, "raman_active": false, "kinetic_energy": "O 72%, S 28%", "motion": "stretches S–O"}, {"frequency_cm-1": 994, "symmetry": "Au", "relative_intensity": 41, "raman_active": false, "kinetic_energy": "O 77%, S 22%", "motion": "stretches S–O"}, {"frequency_cm-1": 1001, "symmetry": "Ag", "relative_intensity": null, "raman_active": true, "kinetic_energy": "O 93%", "motion": "stretches S–O"}, {"frequency_cm-1": 1067, "symmetry": "Au", "relative_intensity": 72, "raman_active": false, "kinetic_energy": "O 61%, S 38%", "motion": "stretches S–O antisymmetrically"}, {"frequency_cm-1": 1123, "symmetry": "Ag", "relative_intensity": null, "raman_active": true, "kinetic_energy": "O 59%, S 41%", "motion": "stretches S–O antisymmetrically"}, {"frequency_cm-1": 1146, "symmetry": "Au", "relative_intensity": 100, "raman_active": false, "kinetic_energy": "O 53%, S 47%", "motion": "stretches S–O antisymmetrically"}, {"frequency_cm-1": 1164, "symmetry": "Ag", "relative_intensity": null, "raman_active": true, "kinetic_energy": "O 57%, S 43%", "motion": "stretches S–O antisymmetrically"}]}, "ground_state": {"method": "r²SCAN", "program": "dft", "energy_above_hull_meV_per_atom": 64, "magnetic_order": "none"}, "notes_on_the_results": {"notes": ["The Born charges, as means over directions and each element's atoms, are 5.21 for Sb, 4.30 for S and −1.90 for O. A line's dipole needn't follow from the mean Born charges, since their principal values run from 3.34 to 7.73 for Sb and from −4.13 to −0.78 for O."]}, "run_times": {"this_property": ["r²SCAN DFPT Γ-point phonons, permittivity and Born charges with their ground state (14 atoms, 84 k-points, further k-points of its own for the field's response): 68 s on 16 vCPUs (Intel Xeon)."]}}